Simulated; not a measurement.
{"formula": "ZnMnSnO4", "space_group": "P4_122", "property": "relaxed structure and formation energy", "method": {"name": "r²SCAN+U (U = 1.7 eV on Mn)", "program": "dft", "known_error": "On oxides and halides with a U in our tests, it missed measured formation enthalpies by 0.03 eV per atom and volumes by 1% on average. Its competing phases and elements may have used any of our builds. Put on one zero, their energies agreed within 0.13 meV per atom in nine of ten, but about one magnetic run in fifty ended in another state."}, "notes": ["A learned potential took the relaxation's first steps, and DFT finished it. No distortion of lower symmetry was looked for, except any that an order of spins or orbitals brings, so the crystal may be unstable against one.", "The values with spin–orbit coupling rest on a further run, with no atom moved and the spins started along c. All the others leave it out.", "The hull is built from a list of measured and predicted phases of these elements, in the same method. Most of those were relaxed by a learned potential and then loosely by DFT, which in a few left the potential's cell as it was.", "The energies of the metals with a U, and of O₂, F₂ and Cl₂, each have a shift that is fitted to measured formation enthalpies.", "A label such as O1 counts that element's sites, in the structure's order.", "The formation energy is relative to hcp Zn, Mn's fitted energy, grey Sn and O₂'s fitted energy.", "Its gap is called direct or indirect in the zone of the magnetic cell, which is twice as large as the crystal's primitive cell and folds its bands.", "In our tests on oxides of divalent Mn or Ni, the gap in r²SCAN with a U was mostly too narrow, by up to 1.8 eV.", "r²SCAN+U can choose the wrong magnetic order, or give one to a crystal that really has none."], "values": {"formation_energy_eV_per_atom": -1.896, "energy_above_hull_meV_per_atom": 11, "band_gap_eV": 0.94, "gap_is_direct": true, "least_direct_gap_eV": 0.94, "density_g_per_cm3": 5.97, "volume_Å3_per_atom": 12.03, "magnetic_order": "antiferromagnetic", "kind_of_order_is_decided_in_this_method": true, "net_moment_μB_per_formula_unit": 0.0, "formation_energy_with_spin_orbit_eV_per_atom": -1.892, "band_gap_with_spin_orbit_eV": 0.94, "dimensions_of_bonding": 3, "is_polar": false, "nearest_neighbours_Å": {"Zn–O": 1.98, "Sn–O": 2.04, "Mn–O": 2.12}, "neighbours": {"Zn": "4 O (2 at 1.98 and 2 at 2.03 Å) [ZnO₄ tetrahedron]", "Mn": "6 O (2 at 2.12, 2 at 2.19 and 2 at 2.26 Å) [MnO₆ octahedron, angles 82 to 101°]", "Sn": "6 O (2 at 2.04, 2 at 2.08 and 2 at 2.11 Å) [SnO₆ octahedron, angles 81 to 96°]", "O1": "1 Zn at 1.98 Å, 1 Sn at 2.04 Å and 2 Mn at 2.12 and 2.19 Å", "O2": "1 Zn at 2.03 Å, 2 Sn at 2.08 and 2.11 Å and 1 Mn at 2.26 Å"}, "shortest_distances_of_other_pairs_Å": {"Mn–Mn": 2.95, "Mn–Sn": 3.11, "Sn–Sn": 3.18, "Zn–Mn": 3.58, "Zn–Sn": 3.59, "Zn–Zn": 3.72}, "lowest_mixture_of_other_formulas": [{"formula": "Mn2SnO4", "space_group": "Imma", "share_of_atoms": 0.5, "formation_energy_eV_per_atom": -1.989, "structure_is_from": "the Materials Project"}, {"formula": "ZnO", "space_group": "P6_3mc", "share_of_atoms": 0.286, "formation_energy_eV_per_atom": -1.71, "structure_is_from": "the Materials Project"}, {"formula": "SnO2", "space_group": "P4_2/mnm", "share_of_atoms": 0.214, "formation_energy_eV_per_atom": -1.968, "structure_is_from": "the Materials Project"}], "energy_above_that_mixture_meV_per_atom": 9}, "structure": {"cell": {"a": 6.223, "c": 8.7}, "sites": [["Zn", "4c", 0.2573, 0.2573, 0.375], ["Mn", "4a", 0, 0.2263, 0], ["Sn", "4b", 0.5, 0.2362, 0], ["O", "8d", 0.0098, 0.2628, 0.7494], ["O", "8d", 0.262, 0.4779, 0.9884]], "relaxed_in": "r²SCAN+U (U = 1.7 eV on Mn)", "before_relaxation": {"source": "a calculated one from the Open Quantum Materials Database", "space_group": "P4_122", "cell": {"a": 6.217, "c": 8.738}, "sites": [["Zn", "4c", 0.2563, 0.2563, 0.375], ["Mn", "4a", 0, 0.2313, 0], ["Sn", "4b", 0.5, 0.2352, 0], ["O", "8d", 0.009, 0.2602, 0.7511], ["O", "8d", 0.2604, 0.4785, 0.9893]]}}, "notes_on_the_results": {"notes": ["Through its 4 O, Zn shares corners with 6 Mn and 6 Sn. Through its 6 O, Mn shares edges with 2 Mn and 4 Sn, and corners with 6 Zn. Through its 6 O, Sn shares edges with 4 Mn and 2 Sn, and corners with 6 Zn.", "The crystal lies 11 meV per atom above another structure of this formula, one from OQMD in space group P4_122 too but with its atoms arranged differently. That structure has a formation energy of −1.907 eV per atom and 12.1 Å³ per atom, and is listed with 28 atoms in its primitive cell. On its own mesh of k-points, that structure's gap is 1.7 eV in r²SCAN+U (a full calculation may find another magnetic order, and a gap that differs by about 1 eV).", "Occupations of the d shells' natural orbitals, out of 1 for each spin, with U = 1.7 eV on Mn: Mn, majority 1.00, 0.99 × 4 and minority 0.10 × 2, 0.03 × 2, 0.02."]}, "run_times": {"relaxation_and_ground_state": ["The learned potential PET-OMat, first guess at the structure, which DFT may not use (28 atoms): 12 s on 4 vCPUs (AMD EPYC).", "r²SCAN+U single point, 3 runs (28 atoms, spin-polarised): from 36 s (36 k-points) to 42 s (64 k-points, light settings) on 4 vCPUs (AMD EPYC), summing to 1.9 min.", "r²SCAN+U single point, 9 runs (spin-polarised): from 19 s (28 atoms, 64 k-points, light settings) to 44 s (28 atoms, 256 k-points) on 16 vCPUs (AMD EPYC), summing to 4.1 min.", "r²SCAN+U search for the lowest filling of the orbitals (28 atoms, 8 k-points, spin-polarised, light settings): 52 s on 4 vCPUs (AMD EPYC).", "r²SCAN+U relaxation, 2 runs (spin-polarised): 35 s (28 atoms, 64 k-points, 5 steps) and 64 s (56 atoms, 36 k-points, 6 steps) on 16 vCPUs (AMD EPYC).", "r²SCAN+U single point with band energies, 3 runs (56 atoms, spin-polarised): from 34 s (3×3×3 k-mesh, bands at 11 k-points) to 82 s (54 k-points, bands at 44 k-points) on 16 vCPUs (AMD EPYC), summing to 2.8 min.", "r²SCAN+U+SOC single point with band energies (56 atoms, 3×3×3 k-mesh, bands at 11 k-points): 1.9 min on 16 vCPUs (AMD EPYC).", "Together these used 3.0 vCPU-hours."]}}